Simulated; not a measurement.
{"formula": "NpHO", "space_group": "R-3m", "property": "relaxed structure and formation energy", "method": {"name": "r²SCAN", "program": "dft", "known_error": "On compounds of Pa to Cm in our tests, with or without rVV10, it missed over 50 measured formation enthalpies by 0.07 to 0.08 eV per atom and 147 volumes by 2.2% on average."}, "notes": ["A learned potential took the relaxation's first steps, and DFT finished it. No distortion of lower symmetry was looked for, except any that an order of spins or orbitals brings, so the crystal may be unstable against one.", "The values with spin–orbit coupling rest on a further run, with no atom moved and the spins started along c. All the others leave it out. With Pa to Cm we haven't tested the coupling's effect on the formation energy against measurement, and it can differ much between functionals and between programs.", "The hull is built from a list of measured and predicted phases of these elements, in the same method. Most of those were relaxed by a learned potential and then loosely by DFT, which in a few left the potential's cell as it was.", "In our tests the cohesive energies of Th to Cm missed by up to 1 eV per atom.", "The formation energy leaves out zero-point energy, which matters with so much hydrogen.", "The formation energy is relative to α-Np, O₂ molecules and H₂ molecules.", "A partly filled 5f shell has several states in r²SCAN, and a calculation can end in one that is up to 0.1 eV per atom above the lowest, with another gap and another ranking of the magnetic orders.", "The moments on neptunium are the spins alone, without the orbital moment, which opposes the spin and is usually as large or larger. The real moments on neptunium, and their order, may be quite different, or they may vanish.", "Neptunium has no stable isotope, so this crystal is radioactive.", "With spin–orbit coupling a gap in r²SCAN is usually too narrow, so it needn't be nearer the real one than the gap without.", "r²SCAN can choose the wrong magnetic order, or give one to a crystal that really has none."], "values": {"formation_energy_eV_per_atom": -2.215, "energy_above_hull_meV_per_atom": 0, "cohesive_energy_eV_per_atom": 5.39, "band_gap_eV": 0.91, "gap_is_direct": false, "least_direct_gap_eV": 0.94, "density_g_per_cm3": 10.04, "volume_Å3_per_atom": 14.0, "magnetic_order": "antiferromagnetic", "kind_of_order_is_decided_in_this_method": true, "net_moment_μB_per_formula_unit": 0.0, "formation_energy_with_spin_orbit_eV_per_atom": -2.162, "band_gap_with_spin_orbit_eV": 0.73, "dimensions_of_bonding": 3, "is_polar": false, "nearest_neighbours_Å": {"Np–O": 2.34, "Np–H": 2.37}, "neighbours": {"Np": "4 O (3 at 2.34 and 1 at 2.40 Å) and 4 H (1 at 2.37 and 3 at 2.45 Å) [NpO₄H₄ cube]", "O": "4 Np (3 at 2.34 and 1 at 2.40 Å)", "H": "4 Np (1 at 2.37 and 3 at 2.45 Å)"}, "shortest_distances_of_other_pairs_Å": {"Np–Np": 3.78}, "lowest_mixture_of_other_formulas": [{"formula": "Np2O3", "space_group": "Ia-3", "share_of_atoms": 0.556, "formation_energy_eV_per_atom": -3.405, "structure_is_by_analogy": true}, {"formula": "NpH3", "space_group": "Pm-3n", "share_of_atoms": 0.444, "formation_energy_eV_per_atom": -0.632, "structure_is_by_analogy": true}], "energy_above_that_mixture_meV_per_atom": -42}, "structure": {"cell": {"a": 3.898, "c": 19.152}, "sites": [["Np", "6c", 0, 0, 0.2458], ["O", "6c", 0, 0, 0.1207], ["H", "6c", 0, 0, 0.3697]], "relaxed_in": "r²SCAN", "before_relaxation": {"source": "a calculated one, made by putting other elements into a structure from the Materials Project or the Crystallography Open Database and relaxing it with the learned potential PET-OMat", "left_out_as_compressed": true, "compared_with": "the relaxed cell, which is over 3% larger"}}, "notes_on_the_results": {"notes": ["Through its 4 O and 4 H, Np shares edges with 12 Np.", "Another structure of this formula, one from Alexandria in space group F-43m, lies 27 meV per atom above the crystal.", "In its magnetic order, a distortion strains the crystal by up to 0.6% and shifts atoms by up to 0.05 Å, which is averaged out in the structure that is given. Before that averaging, Np has 4 O (2 at 2.31, 1 at 2.39 and 1 at 2.40 Å).", "Its gap is called direct or indirect in the zone of the magnetic cell, which is twice as large as the crystal's primitive cell and folds its bands. r²SCAN puts the filled 5f levels of neptunium too high and the empty ones too low, so the real gap may be much wider than r²SCAN's."]}, "run_times": {"relaxation_and_ground_state": ["r²SCAN single point, 6 runs (6 atoms, spin-polarised): from 17 s (108 k-points) to 45 s (500 k-points, light settings) on 4 vCPUs, summing to 3.5 min.", "r²SCAN single point, 12 runs (spin-polarised): from 14 s (12 atoms, 392 k-points, light settings) to 1.7 min (24 atoms, 216 k-points, light settings) on 16 vCPUs, summing to 7.8 min.", "r²SCAN relaxation (6 atoms, 500 k-points, spin-polarised, 10 steps): 1.7 min on 4 vCPUs (Intel Xeon 6975P-C).", "r²SCAN relaxation, 3 runs (spin-polarised): from 56 s (12 atoms, 256 k-points, 6 steps) to 1.8 min (12 atoms, 120 k-points, 8 steps) on 16 vCPUs, summing to 4.3 min.", "r²SCAN single point with band energies, 3 runs (12 atoms, 256 k-points, spin-polarised): from 13 s (bands at 51 k-points) to 56 s (bands at 238 k-points) on 16 vCPUs, summing to 95 s.", "r²SCAN single point with band energies (12 atoms, 80 k-points, bands at 16 k-points, spin-polarised): 27 s on 4 vCPUs (Intel Xeon).", "r²SCAN+SOC single point with band energies, 2 runs (12 atoms, 80 k-points): 46 s (bands at 16 k-points) and 6.7 min (with a search for the band edges over many further k-points) on 16 vCPUs.", "Together these used 6.0 vCPU-hours."]}}